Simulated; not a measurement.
{"formula": "Ta5WMn4", "space_group": "P4/mmm", "property": "Bader charges", "method": {"name": "r²SCAN, with Bader's analysis of the density", "program": "our DFT code", "known_error": "In our tests on over 100 crystals, our DFT code's and VASP's mean charges of an element differed by 0.01 e in the median, and by about 0.3 e at most, in perchlorates, where our DFT code's match a calculation with all the electrons."}, "notes": ["A Bader charge is not an oxidation state: in a salt it's usually smaller, and in an alloy it also counts how the atoms share the space.", "Our own script averages the atoms' charges, and gives any maximum of the density on a bond between two like atoms of a non-metal or metalloid to those atoms.", "Electrons between the atoms, as in an electride, count as an atom's unless the density has a maximum there.", "The values leave out spin–orbit coupling."], "structure": {"cell": {"a": 3.081, "c": 15.508}, "sites": [["Ta", "1a", 0, 0, 0], ["Ta", "2g", 0, 0, 0.1952], ["Ta", "2g", 0, 0, 0.3912], ["W", "1d", 0.5, 0.5, 0.5], ["Mn", "2h", 0.5, 0.5, 0.0976], ["Mn", "2h", 0.5, 0.5, 0.2927]], "relaxed_in": "r²SCAN", "starting_structure": "a calculated one from the Alexandria database"}, "values": {"mean_charges_e": {"Ta": 0.73, "W": -0.77, "Mn": -0.72}, "mean_basin_volumes_Å3": {"Ta": 14.6, "W": 18.2, "Mn": 14.0}}, "ground_state": {"method": "r²SCAN", "program": "our DFT code", "energy_above_hull_meV_per_atom": 41, "magnetic_order": "none"}, "run_times": {"this_property": ["Our DFT code, r²SCAN single point with Bader charges (10 atoms, 576 k-points): 47 s on 4 vCPUs (AMD EPYC)."]}}